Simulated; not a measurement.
{"formula": "CaLaCoNbO6", "space_group": "Pc", "property": "altermagnetism and spin splitting", "method": {"name": "r²SCAN+U (U = 2.3 eV on Co)", "program": "dft", "known_error": "Its classing of a given order agreed with a second analysis for all 137 antiferromagnets in our tests, so it is as sure as the calculated order and structure."}, "notes": ["The remaining notes are on the crystal's structure and ground state.", "In our tests on oxides, the gap in r²SCAN with a U missed measured ones by 0.5 eV on average, and was about as often too wide as too narrow.", "r²SCAN+U can choose the wrong magnetic order, or give one to a crystal that really has none."], "structure": {"cell": {"a": 5.535, "b": 5.682, "c": 9.631, "beta": 124.93}, "sites": [["Ca", "2a", 0, 0.1965, 0], ["La", "2a", 0.4733, 0.2961, 0.4967], ["Co", "2a", 0.2339, 0.2513, 0.7484], ["Nb", "2a", 0.7329, 0.2464, 0.2465], ["O", "2a", 0.0649, 0.0468, 0.2926], ["O", "2a", 0.3978, 0.4435, 0.2018], ["O", "2a", 0.4852, 0.0361, 0.6982], ["O", "2a", 0.5884, 0.2768, 0.0056], ["O", "2a", 0.8895, 0.2168, 0.4907], ["O", "2a", 0.9784, 0.4652, 0.8007]], "relaxed_in": "r²SCAN+U (U = 2.3 eV on Co)", "starting_structure": "a calculated one from the Materials Project"}, "values": {"is_altermagnet": false, "largest_spin_moment_within_a_sphere_μB": 2.62, "best_other_order_less_best_altermagnet_meV_per_magnetic_atom": -5.1}, "ground_state": {"method": "r²SCAN+U", "program": "dft", "energy_above_hull_meV_per_atom": 0, "magnetic_order": "antiferromagnetic"}, "notes_on_the_results": {"notes": ["In the calculated order, spins are opposed in all of the Co–Co pairs at 5.53 Å and in half at 5.60 Å. The real crystal's pattern can be another.", "It isn't an altermagnet, since a translation takes one spin's atoms to the other's, which makes the two spins' bands the same at every k-point. Of the orders that were searched, the best altermagnet lies 5.1 meV per Co higher. That compares the best order of each sort on the structure and k-points of the search's rougher runs, and so leaves out what each gains by relaxing."]}}